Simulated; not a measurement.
{"formula": "Pd8PtAl2", "space_group": "C2/m", "property": "optical response and colour of a metal", "method": {"name": "r²SCAN", "program": "dft", "known_error": "In our tests on 21 metals, its reflectance near 633 nm missed the measured one by 4 percentage points in the median, but by 19 to 28 in copper, TiN and AuAl₂, and in an earlier test by 38 in VN."}, "notes": ["The spectrum is that of independent particles, without local fields or spin–orbit coupling. The free electrons' damping isn't calculated, but taken as 0.1 eV. The transitions between bands are smeared by 0.1 eV, and their lifetimes, which would smooth peaks and dips, are left out.", "A reflectance is a flat surface's at normal incidence, and the colour is that of its mirror reflection in daylight. They and ε are means over polarisations. The film is free-standing and has that mean ε, and the sunlight is AM1.5G. The sphere is far smaller than the wavelength, and a value for a range is a mean over photon energy.", "The lowest plasmon is taken as the first energy at which ε₁ rises through zero with an ε₂ under 2, or under 5 if that zero is sharp."], "values": {"unscreened_plasma_energy_of_free_electrons_eV": 3.37, "least_unscreened_plasma_energy_over_polarisations_eV": 3.09, "polarisation_of_plasmon_and_onset": "in the direction in which the crystal conducts best", "lowest_plasmon_eV": null, "interband_onset_eV": null, "reflectance_percent": {"450 nm": 59, "550 nm": 64, "633 nm": 66, "650 nm": 66}, "permittivity_at_633_nm": {"ε1": -11, "ε2": 23}, "interband_ε2": {"0.5 eV": 95, "0.75 eV": 71, "1 eV": 53, "1.25 eV": 45, "1.5 eV": 35, "2 eV": 22, "3 eV": 12, "5 eV": 5.0}, "plasmonic_quality_−ε1/ε2_at_633_nm": 0.47, "colour_CIELAB": {"L*": 84, "a*": 0, "b*": 4, "C*": 4}, "sunlight_absorbed_by_an_opaque_piece_percent": 33, "daylight_through_a_10_nm_film_percent": 21, "width_of_hyperbolic_range_eV": 0.0, "absorption_of_a_small_sphere_in_water_um2_per_um3": {"400 to 700 nm": 16, "700 to 1350 nm": 3.6}, "mean_interband_ε2_from_800_to_2500_nm": 57}, "structure": {"cell": {"a": 13.963, "b": 3.927, "c": 6.078, "beta": 104.69}, "sites": [["Pd", "4i", 0.0918, 0, 0.4505], ["Pd", "4i", 0.183, 0, 0.9111], ["Pd", "4i", 0.2721, 0, 0.3651], ["Pd", "4i", 0.4559, 0, 0.2637], ["Pt", "2a", 0, 0, 0], ["Al", "4i", 0.3632, 0, 0.8176]], "relaxed_in": "r²SCAN", "starting_structure": "a calculated one from the Alexandria database"}, "ground_state": {"method": "r²SCAN", "program": "dft", "energy_above_hull_meV_per_atom": 27, "magnetic_order": "none"}, "notes_on_the_results": {"notes": ["The free electrons' plasma energy is 3.37 eV (3.7 at 44° from c, 3.3 along b and 3.1 at 29° from a). The plasmon is given for light polarised in the direction in which the crystal conducts best. That polarisation's ε₁ first rises through zero at 6.91 eV, but with an ε₂ of 3.6 that is too damped to count as a plasmon. With such a loss a zero counts only if its width is under a fifth of its energy, and this one's width is more than that energy. That polarisation has no plasmon up to 24 eV.", "For light polarised in the direction in which the crystal conducts best, the ε₂ of the transitions between bands is already over 1 at 0.3 eV, the lowest energy that is looked at, so no onset is given.", "The absorption of a small sphere of it in water has no strong, clear peak between 0.5 and 5 eV, but rises to 89 μm² per μm³ by 5 eV. The sphere's plasmon needs ε₁ near −3.5 and a small ε₂.", "From 6.60 eV to 7.02 eV, ε₁ is negative for one polarisation and positive for another. But to count as hyperbolic it has to be larger in size than ε₂ in both, and no such range is 0.05 eV wide. Within that stretch it comes nearest at 6.84 eV, where ε is −0.17 + 3.8i at 29° from a and 0.16 + 3.4i at 14° from c."]}, "run_times": {"this_property": ["r²SCAN single point with independent-particle optics (11 atoms, 392 k-points, 196-point k-mesh for the optics, 180 bands, k·p interpolation between the k-points): 43 s on 16 vCPUs (AMD EPYC)."]}}